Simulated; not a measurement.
{"formula": "InRuO4", "space_group": "P2_1/c", "property": "magnetic ordering temperature, exchange couplings and magnons", "method": {"name": "r²SCAN linear response, with a classical Monte Carlo", "program": "The DFT code and UppASD 6.0.2"}, "notes": ["The spins are turned slightly, with all the electrons free to relax, and the energy is mapped on E = −Σ J e·e over pairs of unit vectors, so a positive J favours parallel spins.", "The Curie–Weiss temperature is much rougher than an ordering temperature, and can have the wrong sign where couplings compete.", "A coupling's neighbours are the number of such pairs that an atom of its first site has, on average.", "With the same couplings, quantum spins S would have mean-field and Curie–Weiss temperatures (S + 1)/S times as large as these classical ones.", "An element's sites are numbered as they come in the structure.", "The remaining notes are on the crystal's structure and ground state.", "r²SCAN can choose the wrong magnetic order, or give one to a crystal that really has none."], "caution": "Some of these results are doubtful; see the notes after them.", "structure": {"cell": {"a": 5.678, "b": 4.74, "c": 5.579, "beta": 110.56}, "sites": [["In", "2a", 0, 0, 0], ["Ru", "2d", 0.5, 0, 0.5], ["O", "4e", 0.1721, 0.1656, 0.377], ["O", "4e", 0.3704, 0.7123, 0.679]], "relaxed_in": "r²SCAN", "starting_structure": "a calculated one from the Alexandria database"}, "values": {"neel_temperature_K": null, "mean_field_temperature_K": 305, "curie_weiss_temperature_K": -346, "model_keeps_the_order": true, "magnon_bandwidth_meV": 68, "fastest_magnon_speed_km_per_s": 29, "mean_spins_with_what_they_induce_μB": {"Ru": 2.71}, "chief_couplings": [{"pair": "Ru–Ru", "distance_Å": 3.66, "neighbours": 4, "spins": "opposed", "J_meV": -19.6}, {"pair": "Ru–Ru", "distance_Å": 4.74, "neighbours": 2, "spins": "parallel", "J_meV": -2.0}, {"pair": "Ru–Ru", "distance_Å": 5.58, "neighbours": 2, "spins": "parallel", "J_meV": -1.1}, {"pair": "Ru–Ru", "distance_Å": 5.68, "neighbours": 2, "spins": "opposed", "J_meV": -1.8}, {"pair": "Ru–Ru", "distance_Å": 5.87, "neighbours": 4, "spins": "parallel", "J_meV": -1.3}, {"pair": "Ru–Ru", "distance_Å": 7.32, "neighbours": 2, "spins": "parallel", "J_meV": 2.1}, {"pair": "Ru–Ru", "distance_Å": 7.32, "neighbours": 2, "spins": "parallel", "J_meV": 1.0}]}, "ground_state": {"method": "r²SCAN", "program": "dft", "energy_above_hull_meV_per_atom": 5, "magnetic_order": "antiferromagnetic"}, "notes_on_the_results": {"notes": ["In this calculation it is an insulator. The moment on O1 (0.19 μB) counts as induced, and not as a spin. Induced moments are by Hirshfeld's partitioning.", "All of one atom's couplings add up to: Ru +78.9 meV. In such a sum each counts as positive where it favours this order. The model fades them out between 7 and 14 Å, and each sum is of the faded ones, though the chief couplings are given whole. In the model, parallel spins lie 84 meV per spin above this order, with the structure held.", "This order isn't quite stable in the model, but cooling it in UppASD finds nothing that is lower by a thousandth of its energy.", "In a classical Monte Carlo (UppASD) it orders at 68 K, against 305 K in mean field. In two directions or three the order has next to no stiffness against a slow twist, since its couplings are weak there, or cancel. The Monte Carlo's figure then rests on what little holds the order together, and on the shape of the sample that was simulated, so it isn't given as a value. Whether and where the real crystal orders would also depend on quantum fluctuations and on the anisotropy, which is left out.", "The magnons are from linear spin-wave theory without anisotropy. The lowest branch's long waves travel at up to 22 km/s. Another branch, with little or no gap, reaches 29 km/s, by the same theory in our own scripts. The second is taken as the magnons' speed.", "The response is on a k-mesh of 108 points, with a smearing of 0.05 eV.", "The remaining notes are on the crystal's structure and ground state.", "Without a U, the gap in r²SCAN of a compound with moments on an open d shell can be several times too narrow.", "The ground state leaves out spin–orbit coupling, which is strong on Ru, and can change or remove the moments, and with them the order and any gap."]}, "run_times": {"this_property": ["r²SCAN single point (24 atoms, 60 k-points, spin-polarised, light settings): 8 s on 16 vCPUs (AMD EPYC).", "r²SCAN single point with exchange couplings (24 atoms, 108 k-points, spin-polarised): 3.5 min on 16 vCPUs (Intel Xeon).", "UppASD, classical Heisenberg Monte Carlo temperature scan with the model's ground state and spin waves (4 spins and 316 couplings per cell, supercells of some thousands of spins): 4.3 min on 2 vCPUs (AMD EPYC).", "Together these used 66 vCPU-minutes."]}}